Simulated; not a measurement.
{"formula": "UIr2Si2", "space_group": "I4/mmm", "property": "electric field gradients and quadrupole couplings", "method": {"name": "r²SCAN", "program": "dft", "known_error": "These runs use the DFT code's usual PAW data, as the ground state did."}, "notes": ["The gradients are for atoms at rest. Vzz is the tensor's principal value of largest size. A coupling is the size of eQVzz/h, for the isotope's tabulated quadrupole moment Q (Stone, IAEA, INDC(NDS)-0833, 2021).", "Spin–orbit coupling is left out, which can move the gradients at and beside U and Ir. In our tests it moved some heavy elements' by next to nothing, and Bi's in Bi₂Se₃ by over half.", "The gradients are those of the magnetic state, whose order, uneven filling of the orbitals or slight distortion can give a site a gradient or an asymmetry that the structure's symmetry forbids. Where it makes a site's atoms differ, the largest is given. An NQR line leaves out the hyperfine field of that order, which would split it.", "The remaining notes are on the crystal's structure and ground state.", "A partly filled 5f shell has several states in r²SCAN, and a calculation can end in one that is up to 0.1 eV per atom above the lowest, with another gap and another ranking of the magnetic orders. In our tests, r²SCAN's volumes for metals with moments on uranium ran from 4% too small to 7% too large.", "DFT can miss strong correlation in the 5f bands of uranium, so the real states at the Fermi level may be quite different.", "r²SCAN can give a metal moments that are too large, or that the real one lacks, and can choose the wrong order."], "caution": "Some of these results are doubtful; see the notes after them.", "structure": {"cell": {"a": 4.065, "c": 9.998}, "sites": [["U", "2a", 0, 0, 0], ["Ir", "4d", 0, 0.5, 0.25], ["Si", "4e", 0, 0, 0.3803]], "relaxed_in": "r²SCAN", "starting_structure": "a calculated one from the Materials Project"}, "values": {"sites": {"U": {"Vzz_1e21_V_per_m2": null}, "Ir": {"Vzz_1e21_V_per_m2": -9.47, "asymmetry": 0.0, "Vzz_axis": "along c", "isotope": "191Ir", "quadrupole_coupling_size_MHz": 187, "highest_NQR_line_MHz": 93.4}, "Si": {"Vzz_1e21_V_per_m2": 0.98, "asymmetry": 0.0}}}, "ground_state": {"method": "r²SCAN", "program": "dft", "energy_above_hull_meV_per_atom": 0, "magnetic_order": "antiferromagnetic"}, "notes_on_the_results": {"notes": ["In 10²¹ V/m², Vzz comes out as −14.1 (asymmetry 0.00) at U. That isn't given as a value, since the f shell may be partly filled, and this calculation can't be relied on for which of its orbitals are filled.", "By Löwdin's projections in the DFT code, Ir's d orbitals hold 8.01 electrons, and dxy + dx²−y² − (dxz + dyz)/2 − dz² is −0.09, with z along the axis of Vzz. These counts move charge from anions to cations, so they compare only between sites with like neighbours, and to about 0.03 electron. A positive imbalance makes Vzz more positive, but uneven p orbitals, which aren't counted, often outweigh it.", "The gradient at Ir is less sure than the known error says.", "At Si, a coarser mesh of k-points may change the gradient by up to a quarter, or by 0.04 × 10²¹ V/m² where it is small.", "The remaining notes are on the crystal's structure and ground state.", "The ground state's moments on uranium are the spins alone, without the orbital moments that spin–orbit coupling brings. The real moments on uranium, and their order, may be quite different, and in many such metals they vanish."]}, "run_times": {"this_property": ["r²SCAN single point with electric field gradients (10 atoms, 2,352 k-points, spin-polarised): 38 s on 16 vCPUs (Intel Xeon).", "r²SCAN single point with electric field gradients on a coarser k-mesh as a check (10 atoms, 1,152 k-points, spin-polarised): 4.2 min on 4 vCPUs (Intel Xeon).", "r²SCAN single point (10 atoms, 576 k-points, spin-polarised): 34 s on 16 vCPUs (AMD EPYC).", "Together these used 36 vCPU-minutes."]}}